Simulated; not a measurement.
{"guest": "Sc", "face": "IrAl(110)", "about": "Sc in place of Al, from the face inwards. That bears on whether it gathers at the face of a growing film of IrAl, or is buried in it. The face was cut from the crystal with a = 3.01 Å, with Al and Ir outermost.", "method": "Plane-wave PAW DFT in VASP 6.6.1, with its usual datasets at 450 eV. rev-vdW-DF2 made the structures, from the proposals of the learned potential PET-MAD. RPBE, BEEF-vdW and r²SCAN+rVV10 are single points on those, with all lengths scaled to each one's own lattice. The face is an ideal one, in a small cell with no other defect, and energies are electronic unless they say otherwise. The slab is Al24Ir24, 10.8 Å thick with its lowest 16 atoms held, in a cell of 0.51 nm² by 24.1 Å. Its k-mesh is 3×3 for structures and 5×5 for energies, which are extrapolated from a Gaussian smearing of 0.2 eV, and have a dipole correction. The slab's runs have no spin, and each state was tested for a magnet from one start in rev-vdW-DF2. Against rev-vdW-DF2's, lengths are +0.8% in RPBE, +0.5% in BEEF-vdW, -0.5% in r²SCAN+rVV10. The guest is counted from solid Sc, and the atom that it replaces from solid Al, which needn't be in equilibrium with this compound.", "search": "One Al atom was replaced in each of 3 of its planes. At each site, PET-MAD relaxed 32 starts up to 1.5 Å off the site, and DFT the lowest one or two that stayed within 2.4 Å of it and left the other atoms on theirs. Any structure in which whole planes of the film had slid was set aside, even if lower, since these values are for the unfaulted film. The guest may be lower between the atoms, on top of the face, or where a neighbour has filled the site, none of which is sought here, and nor is any barrier.", "known_errors": ["Our check against measurements, mostly quoted ones, had only lone atoms in pure metals, with no halogen and only two on a lattice site. It added the interstitials' zero-point energies. For the deepest H's energy against the enthalpy of solution in the bulk, in 14 cases (H), rev-vdW-DF2 was off by a mean 0.11 eV (24% of their mean size), and by 21% in the changes between them, which met our mark. The first figure is 42% in RPBE, 52% in BEEF-vdW and 23% in r²SCAN+rVV10. For the face's state against the deepest, beside the enthalpy of segregation, in 15 cases (C, S, Si and H), rev-vdW-DF2 was off by a mean 0.29 eV (23% of their mean size), and by 56% in the changes between them, which missed our mark. The first figure is 25% in RPBE, 25% in BEEF-vdW and 30% in r²SCAN+rVV10. Those on a lattice site were off by 0.70 eV (50%) and 0.75 eV (79%), against measurements that we had marked beforehand as weak.", "In random samples, the differences between a case's states and tops moved by a mean 0.01 eV (1% of their mean size) and at most 0.10 eV, in 174 cases, with two more k-points each way in rev-vdW-DF2. Lone atoms' formation energies then moved by a mean 0.01 eV (1% of their mean size) and at most 0.14 eV, in 171 cases. The Bader charges' grid wasn't tested.", "Our DFT code, a second code with its own datasets, differed on the energies between states and tops by a mean 0.02 eV (1% of their mean size) and at most 0.14 eV, in 122 cases, and in r²SCAN+rVV10 by a mean 0.02 eV (1% of their mean size) and at most 0.15 eV, in 122 cases. It didn't repeat the formation energies.", "On lattice sites, a larger slab moved those differences in rev-vdW-DF2 by a mean 0.11 eV (13% of their mean size) and at most 0.53 eV, in 18 cases, and the formation energies by a mean 0.09 eV (5% of their mean size) and at most 0.59 eV, in 20 cases.", "Between the atoms, a larger slab moved those differences in rev-vdW-DF2 by a mean 0.08 eV (4% of their mean size) and at most 0.37 eV, in 9 cases, and the formation energies by a mean 0.05 eV (4% of their mean size) and at most 0.20 eV, in 9 cases.", "With three times the starts, on the same potential, 1 of 119 states and 1 of 15 tops were new or over 0.05 eV lower."], "sites": [{"site_under_the_outermost_atoms_Å": 0.0, "the_guest_lies": "in the site", "formation_energy_eV": {"rev-vdW-DF2": -0.56, "RPBE": -0.49, "BEEF-vdW": -0.54, "r²SCAN+rVV10": -0.57, "range": "0.08 eV, 15% of their mean size", "signs": "agree"}, "energy_over_that_at_4.4_Å_eV": {"rev-vdW-DF2": -0.44, "RPBE": -0.56, "BEEF-vdW": -0.5, "r²SCAN+rVV10": -0.62, "range": "0.18 eV, 34% of their mean size", "signs": "agree"}, "in_rev-vdW-DF2": {"move_off_the_site_Å": 0.21, "height_over_the_clean_face's_outermost_atoms_Å": 0.21, "nearest_neighbours_Å": {"Ir": [2.72, 2.72, 2.72, 2.72, 2.93, 2.93], "Al": [2.99, 2.99, 3.21, 3.21]}, "bader_charge_e": 1.5, "largest_move_of_a_film_atom_Å": 0.09, "it_and_its_neighbours_Å": "Sc 0.00 0.00 0.21; Ir -2.53 -0.88 -0.25; Ir 0.02 -2.68 -0.25; Ir -0.02 2.68 -0.25; Ir 2.54 0.88 -0.25; Ir -1.23 0.87 -2.30; Ir 1.23 -0.87 -2.30; Al 2.44 -1.72 0.03; Al -2.44 1.72 0.03; Al 1.22 1.73 -2.21; Al -1.22 -1.73 -2.21"}}, {"site_under_the_outermost_atoms_Å": 2.2, "the_guest_lies": "in the site", "formation_energy_eV": {"rev-vdW-DF2": -0.11, "RPBE": 0.05, "BEEF-vdW": -0.05, "r²SCAN+rVV10": 0.04, "range": "0.16 eV, of values near zero", "signs": "differ"}, "energy_over_that_at_4.4_Å_eV": {"rev-vdW-DF2": 0.01, "RPBE": -0.01, "BEEF-vdW": -0.01, "r²SCAN+rVV10": -0.01, "range": "0.02 eV, of values near zero", "signs": "too near zero to tell"}, "in_rev-vdW-DF2": {"move_off_the_site_Å": 0.07, "height_over_the_clean_face's_outermost_atoms_Å": -2.18, "nearest_neighbours_Å": {"Ir": [2.58, 2.58, 2.67, 2.67, 2.67, 2.67, 2.75, 2.75], "Al": [2.97, 2.97, 3.05, 3.05, 3.06, 3.06]}, "bader_charge_e": 1.46, "largest_move_of_a_film_atom_Å": 0.15, "it_and_its_neighbours_Å": "Sc 0.00 0.00 -2.18; Ir -1.27 0.90 -0.12; Ir 1.28 -0.90 -0.12; Ir 2.51 0.89 -2.31; Ir 0.00 2.66 -2.31; Ir -2.51 -0.89 -2.31; Ir 0.00 -2.66 -2.31; Ir 1.25 -0.88 -4.45; Ir -1.25 0.88 -4.46; Al 2.42 -1.71 -2.20; Al -2.42 1.71 -2.20; Al 1.22 1.73 -4.37; Al -1.22 -1.73 -4.37; Al -1.22 -1.72 0.04; Al 1.22 1.73 0.04"}}, {"site_under_the_outermost_atoms_Å": 4.4, "the_guest_lies": "in the site", "formation_energy_eV": {"rev-vdW-DF2": -0.12, "RPBE": 0.07, "BEEF-vdW": -0.04, "r²SCAN+rVV10": 0.06, "range": "0.19 eV, of values near zero", "signs": "differ"}, "in_rev-vdW-DF2": {"move_off_the_site_Å": 0.04, "height_over_the_clean_face's_outermost_atoms_Å": -4.35, "nearest_neighbours_Å": {"Ir": [2.63, 2.63, 2.66, 2.66, 2.66, 2.66, 2.69, 2.69], "Al": [2.98, 2.98, 3.02, 3.02, 3.04, 3.04]}, "bader_charge_e": 1.46, "largest_move_of_a_film_atom_Å": 0.12, "it_and_its_neighbours_Å": "Sc 0.00 0.00 -4.35; Ir -1.26 0.89 -2.22; Ir 1.26 -0.89 -2.22; Ir 2.51 0.89 -4.39; Ir 0.00 2.66 -4.39; Ir 0.00 -2.66 -4.39; Ir -2.51 -0.89 -4.39; Ir 1.25 -0.88 -6.56; Ir -1.25 0.88 -6.56; Al -2.43 1.72 -4.36; Al 2.43 -1.72 -4.36; Al -1.23 -1.73 -2.20; Al 1.23 1.74 -2.20; Al 1.23 1.73 -6.53; Al -1.23 -1.74 -6.53"}}], "run_times": ["rev-vdW-DF2 single points on a crystal at several volumes in VASP, 3 runs (1 to 2 atoms): 364 to 442 s each on 16 vCPUs (AMD EPYC).", "RPBE single points on a crystal at several volumes in VASP, 3 runs (1 to 2 atoms): 19 to 56 s each on 16 vCPUs (AMD EPYC).", "BEEF-vdW single points on a crystal at several volumes in VASP, 3 runs (1 to 2 atoms): 347 to 589 s each on 16 vCPUs (AMD EPYC).", "r²SCAN+rVV10 single points on a crystal at several volumes in VASP, 3 runs (1 to 2 atoms): 100 to 231 s each on 16 vCPUs (AMD EPYC).", "a search with the learned potential PET-MAD, 4 runs (48 atoms): 32 to 47 s each on 16 vCPUs (AMD EPYC, Intel Xeon).", "rev-vdW-DF2 relaxation of a slab in VASP, with the learned potential PET-MAD choosing the steps, 5 runs (48 atoms): 360 to 717 s each on 16 vCPUs (AMD EPYC).", "rev-vdW-DF2 single point on a slab in VASP, with Bader's charges by critic2, 4 runs (48 atoms): 339 to 435 s each on 16 vCPUs (AMD EPYC).", "RPBE, BEEF-vdW and r²SCAN+rVV10 single points on a slab in VASP, 4 runs (48 atoms): 1,113 to 1,790 s each on 16 vCPUs (AMD EPYC, Intel Xeon).", "rev-vdW-DF2 test for spin in VASP, 4 runs (48 atoms): 568 to 762 s each on 16 vCPUs (AMD EPYC, Intel Xeon)."]}